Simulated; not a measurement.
{"formula": "Ti6O", "space_group": "P-31m", "property": "phonon-limited electrical resistivity", "method": {"name": "Harmonic phonons and their coupling to the electrons by linear response in r²SCAN, without spin–orbit coupling, and then the Boltzmann equation, whose result our own script scales to the converged plasma energy", "program": "dft", "known_error": "In our tests it gave 0.35 to 1.6 times the measured resistivities of 37 compounds, and typically 0.85 times."}, "notes": ["The mesh of phonons stands for a supercell 11 Å wide. The electrons' smearing of 0.4 eV, with which the phonons were calculated, can hide a weak charge-density wave. For the sums over the Fermi surface, the phonons and their coupling were interpolated onto a much denser mesh.", "The resistivity that is given without an axis is the inverse of the conductivity's mean over directions, the mean free path is a mean too, and the plasma energy a root mean square.", "In our tests on 20 superconductors, λ in r²SCAN was typically 1.5 times the value inferred from experiment.", "The remaining notes are on the crystal's structure and ground state.", "A real form can lie above another if it is made at high pressure or temperature. DFT can also misrank two forms, as r²SCAN puts rutile above anatase, and hcp Co above bcc."], "caution": "Some of these results are doubtful; see the notes after them.", "values": {"resistivity_300K_microohm_cm": 67, "resistivity_by_axis_300K_microohm_cm": {"a": 96, "c": 42}, "resistivity_rise_300K_percent_per_K": 0.38, "resistivity_77K_microohm_cm": 8.2, "resistivity_of_8nm_wire_along_best_of_three_axes_300K_microohm_cm": 50, "current_weighted_mean_free_path_300K_nm": 3.0, "drude_lifetime_300K_fs": 11, "electronic_thermal_conductivity_by_wiedemann_franz_300K_W_per_m_K": 11, "plasma_energy_eV": 2.6, "plasma_energy_by_axis_eV": {"a": 2.2, "c": 3.2}, "root_mean_square_fermi_speed_1e6_m_per_s": 0.26, "states_of_both_spins_at_fermi_level_per_eV_per_atom": 0.61, "electron_phonon_coupling_lambda": 0.41, "transport_electron_phonon_coupling": 0.41, "phonon_energy_below_which_half_of_the_transport_coupling_lies_meV": 21, "phonon_energy_below_which_half_of_the_resistivity_at_77K_lies_meV": 18}, "structure": {"cell": {"a": 5.104, "c": 4.724}, "sites": [["Ti", "6k", 0.3305, 0, 0.2604], ["O", "1a", 0, 0, 0]], "relaxed_in": "r²SCAN", "starting_structure": "a calculated one from the Materials Project"}, "ground_state": {"method": "r²SCAN", "program": "dft", "energy_above_hull_meV_per_atom": 12, "magnetic_order": "none"}, "notes_on_the_results": {"notes": ["In μΩ cm, the resistivity is 1207 times the transport coupling, λ_tr, over the square of the plasma energy in eV, times 0.93 for how fully 300 K excites the phonons, and times 1.00 for the rest: the current favours the states that scatter least, and the bands change within kT of the Fermi level. The rise with temperature and the value at 77 K are by Ziman's formula, which at 77 K lay 10 to 80% above the full Boltzmann equation in our tests.", "The wire is a square one along c, the best of three directions at right angles, whose walls scatter every electron diffusely. Wires in other directions may differ: in our two tests on cubic metals, they gave up to 7% more in NiAl, and about twice as much in ReO₃.", "The mean free path isn't scaled to the converged plasma energy, and its convergence with the mesh for the Fermi surface wasn't checked. With an eighth of the points on the mesh for the Fermi surface, the resistivity comes out 1% lower, and changes by up to 3% along single directions, and the wire's differs by 1%. The full mesh's density of states is within 3% of the converged one. The phonons' own mesh wasn't refined. At q = (0, 0, 0.5) and q = (0.5, 0, 0.5) in the reciprocal axes of the cell that is given, where a distortion would double the primitive cell, the phonons are merely interpolated, so an instability there could be missed.", "The remaining notes are on the crystal's structure and ground state.", "The crystal lies 12 meV per atom above another structure of this formula, a measured one (COD 1529015) in space group P-31c."]}, "run_times": {"this_property": ["r²SCAN single point, 2 runs (7 atoms): 5 s (96 k-points) and 13 s (1,100 k-points) on 4 vCPUs (AMD EPYC).", "r²SCAN relaxation (7 atoms, 8×8×8 k-mesh, 2 steps): 5 s on 16 vCPUs (AMD EPYC).", "r²SCAN DFPT electron–phonon coupling with its ground state, Boltzmann resistivity and Eliashberg equations (7 atoms, 324 k-points, 12-point q-mesh, 6,144-point fine k- and q-mesh): 35 min on 60 vCPUs (Intel Xeon).", "Together these used 35 vCPU-hours."]}}